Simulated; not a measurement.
{"film": "amorphous In–Ga–Zn oxide (In:Ga:Zn = 1:2:1)", "defect": "an oxygen vacancy", "method": "Plane-wave PAW DFT in VASP 6.6.1, with the potentials In_d, Ga_d_GW, Zn, O and H, at 450 eV, in a periodic amorphous cell of about 72 metal atoms, made self-consistent at the one k-point (¼, ¼, ¼). Each run begins with a rough one in PBEsol, which in a charged cell gives a BRMIX warning, as it starts from neutral atoms. Every run is a single point at a structure that r²SCAN relaxed in our DFT code, in a cell that a learned potential had quenched. A defect's structure is a minimum from a search about one site. It needn't be the lowest there, nor its charge the stable one. The cell has one defect for about 100 O, and a uniform background cancels any charge. Its O are matched to the perfect film's by the least movement, which also names any vacant site, and a distance from the defect is from the nearest of that site and its H. r²SCAN and LAK are meta-GGAs, and HSE06 is a screened hybrid. A shift is a core electron's binding energy, as XPS sees it, less its element's mean in the perfect cell. An initial-state shift has no hole, and is that of the depth of r²SCAN's 1s level, for the metals too. A shift with the hole comes from the cost in total energy of taking an electron from one atom's O 1s, In 3d, Ga 2p or Zn 2p shell and out of the cell, while the valence electrons relax, without spin, and the atoms and the other core electrons are held. That cost less the 1s level's depth is set against its mean over eight O, or two atoms of that metal, drawn at random from the perfect cell, and the difference is added to the initial-state shift. A defect's cell is aligned with the perfect one on the levels of the half of the atoms that lie furthest from the defect. The atoms described are any hydroxyl's O, the nearest metal to any H on metal and, where electrons are trapped, the nearby metal or pair of metals whose spheres gain most s electrons in r²SCAN. Beside an H, those must also match the metals that hold the electrons in our DFT code. If that leaves no O or no metal, the most changed one is added, which is that within 4 Å whose 1s level the defect moves most, up or down. In, Ga and Zn count as bonded to O within 2.65, 2.35 and 2.5 Å, and to H within 2.45, 2.2 and 2.25, and H to O within 1.3.", "film's_making": "The film is modelled by 8 cubic, periodic and stoichiometric cells of 171 atoms, with no surface and no hydrogen of their own. A learned potential cooled each from a melt, at 10 K/ps from 1,900 to 700 K, at no pressure. r²SCAN relaxed the cells to zero pressure, though a cube keeps a shear stress of about 1 GPa, and aged them: it put a vacancy (neutral, and +2) or a proton at each O, or a hydride beside each metal atom, relaxed, undid that and relaxed again, and kept any form that was over 0.04 eV lower with no O–O or metal–metal bond. A wider search can still find lower ones. A sputtered or ALD film isn't made so, and its structure may differ.", "known_errors": "An initial-state shift can have the wrong sign beside a defect: in our first 450 or so defects, r²SCAN's hole added 0.4 to 1.0 eV at a hydroxyl, and took 0.3 to 1.0 eV from a metal with trapped electrons, 0.2 ± 0.1 from a hydride's metal and 0.1 ± 0.2 from an O beside a vacancy. Beside a charged defect that was alone, with no free carriers, the shifts would be roughly 0.2 eV higher for each positive charge and lower for each negative one, which can be 100% of them, and that isn't added. The few drawn atoms leave the zero of the shifts with a hole unsure by about 0.04 eV, or 8% of a shift of 0.5 eV. In five defects' cells, a cutoff of 600 eV or four k-points moved r²SCAN's shifts by at most 0.01 eV, or 2% of their mean size. Between gases, such shifts were within about 5% of those of PySCF with all electrons, though each metal had only two or three gases. No larger cell was tried, and no second code has repeated a film.", "lab_check": "Against hydroxyls' measured O 1s shifts in eight crystalline hydroxides and oxyhydroxides, r²SCAN's were 14% (0.16 eV) off on average, mostly too small, which passes our bar of 25%. LAK's and HSE06's were 12% off. In amorphous InGaZnO₄, ZnGa₂O₄ and ZnAl₂O₄, seven separations of O 1s from a metal's line, less the same in that metal's own oxide, were 92% (0.23 eV) off in r²SCAN, which misses that bar, though the sources themselves scatter by 0.1 to 0.3 eV. The shifts of metal–metal bonds in GaSe and InSe had the right sign and were 33% too small, but are too few for a test. No shift at a vacancy or a hydride was checked.", "series": "XPS shifts: oxygen vacancies in amorphous In–Ga–Zn oxide (In:Ga:Zn = 1:2:1)", "cell": {"name": "cell 1, site 136", "atoms_with_no_defect": "In18 Ga36 Zn18 O99", "side_Å": 12.86, "film's_density_g/cm³": 5.66}, "charge": "0", "metals_about_the_vacant_site_in_the_perfect_film": "Ga3", "atoms_within_4_Å_of_the_defect_or_described_below,_by_their_numbers_in_this_cell,_xyz_in_Å": "the vacant site: 0.00 0.00 0.00; Ga 48: 0.40 1.47 0.59; Ga 45: -1.73 0.40 -0.48; Ga 43: 1.36 -1.28 -1.47; O 77: -0.36 -1.86 -1.46; O 138: 1.96 1.85 -0.37; Zn 61: -0.95 -0.01 2.58; O 151: 0.79 1.10 2.43; O 148: -1.57 0.48 -2.33; O 130: -2.53 0.17 1.41; O 116: 1.42 0.25 -2.54; O 89: -0.15 -1.74 2.34; O 93: 2.66 -1.35 -0.20; O 166: -3.00 -1.19 -0.58; O 146: -2.81 2.07 -0.38; Ga 19: 1.79 2.02 -2.26; O 133: -0.04 3.40 1.18; In 3: -1.88 -3.09 -0.67; In 11: -1.50 -1.38 -3.34; O 154: 0.28 3.06 -2.56", "atoms": [{"line": "O 1s of atom 133", "is": "the most changed O within 4 Å", "neighbours_(and_how_many_O_each_metal_has)": "Ga at 1.92 Å (4 O), Zn at 1.99 Å (4 O), Ga at 2.06 Å (3 O), In at 2.39 Å (6 O)", "from_the_defect_Å": 3.6, "in_the_perfect_film": "Ga at 1.85 Å (4 O), Zn at 1.91 Å (4 O), In at 2.15 Å (6 O)", "moved_from_there_Å": 0.4, "initial-state_shift_in_r²SCAN_eV": 0.91, "of_which_the_change_from_the_perfect_film_eV": 0.88, "shift_with_the_hole_eV": {"r²SCAN": 0.59, "LAK": 0.6, "HSE06": 0.59}}, {"line": "Ga 2p of atom 48", "is": "a metal with a share of the trapped electrons", "neighbours": "O at 1.88, 1.92 and 2.06 Å; nearest metal Ga at 2.61 Å", "from_the_defect_Å": 1.63, "in_the_perfect_film": "O at 1.89, 1.91, 1.93, 1.98 and 2.02 Å; nearest metal Ga at 2.75 Å", "moved_from_there_Å": 1.54, "s_electrons_gained_in_r²SCAN": 0.19, "initial-state_shift_in_r²SCAN_eV": 0.43, "of_which_the_change_from_the_perfect_film_eV": 0.37, "shift_with_the_hole_eV": {"r²SCAN": -0.03, "LAK": -0.01, "HSE06": -0.05}}, {"line": "Ga 2p of atom 45", "is": "a metal with a share of the trapped electrons", "neighbours": "O at 1.86, 1.99, 2.03 and 2.07 Å; nearest metal Ga at 2.61 Å", "from_the_defect_Å": 1.84, "in_the_perfect_film": "O at 1.86, 1.88, 1.92, 1.98 and 2.06 Å; nearest metal Ga at 2.90 Å", "moved_from_there_Å": 0.17, "s_electrons_gained_in_r²SCAN": 0.05, "initial-state_shift_in_r²SCAN_eV": 0.15, "of_which_the_change_from_the_perfect_film_eV": 0.35, "shift_with_the_hole_eV": {"r²SCAN": -0.3, "LAK": -0.3, "HSE06": -0.34}}], "other_atoms_within_4_Å": {"columns": "the atom (and its neighbours), its distance from the defect in Å, its initial-state shift in r²SCAN, and the change in that from the perfect film, in eV", "rows": ["Ga 43 (4 O, was 5 O) 2.38 -0.04 0.16", "O 77 (In2Ga) 2.40 -0.02 0.24", "O 138 (Ga3) 2.72 0.38 0.41", "Zn 61 (4 O) 2.75 0.36 0.44", "O 151 (InGaZn2) 2.79 0.22 0.10", "O 148 (InGaZn) 2.86 -0.60 0.11", "O 130 (Ga3Zn) 2.90 -0.02 0.03", "O 116 (Ga3) 2.92 0.08 0.21", "O 89 (Ga2Zn) 2.92 0.01 0.23", "O 93 (Ga2Zn2, was Ga2Zn) 2.99 -0.11 -0.23", "O 166 (InGa2Zn) 3.28 0.02 -0.10", "O 146 (InGa2Zn, was Ga2Zn) 3.51 0.38 0.17", "Ga 19 (4 O) 3.52 0.08 0.25", "In 3 (6 O) 3.68 0.14 0.03", "In 11 (5 O) 3.91 0.28 0.13", "O 154 (Ga2Zn) 4.00 0.20 0.14"]}, "initial-state_shifts_in_r²SCAN_of_the_cell's_98_O": {"mean_change_from_the_perfect_film_of_the_12_within_4_Å_eV": 0.18, "greatest_eV": {"here": 0.91, "at_the_same_sites_in_the_perfect_film": 0.74}, "number_over_+0.8_eV": {"here": 2, "at_the_same_sites_in_the_perfect_film": 0}}, "mean_seconds_for_one_hole_on_16_vCPUs,_with_the_last_two_starting_from_r²SCAN's_orbitals": {"the start in PBEsol": 302, "r²SCAN": 472, "LAK": 491, "HSE06": 2721}, "run_times": ["r²SCAN ground state, with core levels and field gradients, in VASP, 2 runs (170 to 171 atoms): 694 to 837 s each on 16 vCPUs (AMD EPYC).", "single points with a core hole in r²SCAN, then LAK, then HSE06, in VASP, 3 runs (170 atoms): 3,791 to 4,137 s each on 16 vCPUs (AMD EPYC, Intel Xeon).", "LAK ground state, with core levels and field gradients, in VASP (170 atoms): 815 s on 16 vCPUs (Intel Xeon).", "HSE06 ground state, with core levels and field gradients, in VASP (170 atoms): 4,020 s on 16 vCPUs (Intel Xeon)."]}